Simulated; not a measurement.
{"formula": "Sc4C3", "space_group": "I-43d", "property": "point defect", "of": {"defect": "B on C's site"}, "method": {"name": "r²SCAN supercell at one k-point, searched from several starting structures in PBEsol, corrected for its size, and set against HSE06's band edges", "program": "VASP 6.6.1, with our DFT code for the band edges and the permittivity, and pydefect 0.10.1 for the correction", "known_error": "Twenty-four acceptors' levels were 0.26 eV from measured ones on average, and mostly too deep; formation energies were 0.5 eV off for Schottky and Frenkel pairs, nearly all in halides, and a like calculation of neutral oxygen vacancies was 0.8 eV off."}, "notes": ["Charges from +1 to −1 were calculated, in a supercell of 56 atoms whose images lie 10.2 Å apart. There, at one mean-value k-point, away from Γ, VASP relaxed six defect structures with PBEsol, and then, with r²SCAN, the best at each charge that the defect held. A relaxation stops, often at its first step in the second functional, once it is predicted to gain under 4 meV more in the first or 8 meV in the second, and that gain is counted. One that runs out of steps may have up to 50 meV left. The size correction (after Kumagai and Oba) uses a static permittivity of 52.", "Only the nearest neighbours are listed, so longer bonds may be left out.", "The remaining notes are on the crystal's structure and ground state.", "In an intermetallic compound, boride, carbide or silicide of a transition metal, the gap in r²SCAN can be too wide as well as too narrow."], "structure": {"cell": {"a": 7.203}, "sites": [["Sc", "16c", 0.0491, 0.0491, 0.0491], ["C", "12a", 0.375, 0, 0.25]], "relaxed_in": "r²SCAN", "starting_structure": "a calculated one from the Materials Project"}, "values": {"host_band_gap_eV": 1.01, "stable_charges": [0, -1], "transition_levels": [{"charges": "0/-1", "above_valence_band_eV": 0.0, "below_conduction_band_eV": 1.01, "kind": "shallow acceptor"}], "formation_energy_with_fermi_level_at_valence_band_top_eV": {"0": 1.55, "-1": 1.55}, "formation_energy_with_fermi_level_in_mid_gap_eV": 1.05, "growth_for_these_energies": {"favours_the_defect": "most", "chemical_potentials_from_elements_at_0_K_eV": {"B": -1.17, "C": -1.01}, "in_equilibrium_with": ["solid ScB₂ from the Materials Project", "solid Sc₂C (structure by analogy)"]}}, "ground_state": {"method": "r²SCAN", "program": "our DFT code", "energy_above_hull_meV_per_atom": 0, "magnetic_order": "none"}, "notes_on_the_results": {"notes": ["Aligned by the mean electrostatic potential, HSE06's valence-band top lies 0.16 eV below r²SCAN's, and its conduction-band bottom 0.27 eV above r²SCAN's, whose gap is 0.58 eV with the supercell's settings. Unless it is said below, a deep level stays put while those edges move, so its depth changes by that edge's shift.", "The level (0/−1) is shallow: no deeper state of its hole was found by a search that began in PBEsol, and a hydrogen-like model with a calculated band mass of 0.27 free-electron masses binds it by under 0.01 eV.", "At a charge of −1, it has 8 Sc at 2.32 to 2.78 Å, where C had 8 Sc at 2.25 to 2.78 Å."]}, "run_times": {"this_property": ["Our DFT code, r²SCAN single point (14 atoms, 4×4×4 k-mesh): 8 s on 4 vCPUs (AMD EPYC).", "Our DFT code, HSE06 single point with band energies (14 atoms, 5×5×5 k-mesh, bands at 2 k-points): 63 s on 16 vCPUs (AMD EPYC).", "Our DFT code, r²SCAN single point with band energies (14 atoms, 5×5×5 k-mesh, bands at 4 k-points): 8 s on 4 vCPUs (AMD EPYC).", "Our DFT code, r²SCAN DFPT Γ-point phonons, permittivity and Born charges with their ground state (14 atoms, 6×6×6 k-mesh, 10×10×10 k-mesh for the density and further k-points of its own for the field's response): 57 s on 16 vCPUs (AMD EPYC).", "pydefect, finite-size charge corrections, 5 runs: 2 s each on 4 vCPUs (AMD EPYC), summing to 10 s.", "Its runs, timed or not, include those on the perfect crystal, and any on an element, but not those behind its hull of competing phases."]}}